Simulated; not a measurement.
{"formula": "GeSi", "space_group": "F-43m", "property": "a dopant's or impurity's charge states, levels and formation energy", "of": {"defect": "C on Si's site"}, "series": ["Guests on Si's site in GeSi (F-43m)", "C on Si's site in different crystals"], "results": {"r²SCAN": {"method": {"name": "r²SCAN supercell at one k-point, searched from several starting structures in PBEsol, corrected for its size, and set against HSE06's band edges, with the energies of the states that are stable or nearly so from a larger supercell of 128 atoms at four k-points", "program": "VASP 6.6.1 for the supercells and the alignment of the band edges, and our DFT code for the host's permittivities, gap in HSE06 and competing phases, with our own scripts for the search, the relaxations and the size correction", "known_error": "As it's run here, against 16 measured levels of s and p elements on a site (12 in Si or Ge), this method was 0.09 eV off on average, or 7% of the gap (34% at worst), where guessing mid-gap is 31% off. That passed our mark. It gave no value for 2 more. The tests of the method as it's run here weren't blind: the calculation, and our rules for which values count, were refined after results on those cases had been seen, though nothing was fitted to them. Formation energies were checked only for 8 interstitial 3d metals in Si, and were 0.43 eV (16%) from measured ones on average, and mostly too low.", "formation_energies": "They are VASP's, all raised by 0.06 eV, which is our DFT code's difference from it on single points at a charge of 0, each with its own elements. That is because VASP's PAW files here are lighter."}, "values": {"host_band_gap_in_HSE06_eV": 1.09, "stable_charges": [0], "transition_levels": [], "formation_energy_with_fermi_level_at_valence_band_top_eV": {"0": 2.99, "-1": 4.36, "-2": 6.1}, "formation_energy_with_fermi_level_in_mid_gap_eV": 2.99, "growth_for_these_energies": {"favours_the_defect": "most", "chemical_potentials_from_elements_at_0_K_eV": {"C": -0.59, "Si": 0.0}, "in_equilibrium_with": ["the phases into which the crystal would decompose, in its place", "elemental Si", "solid SiC from the Materials Project"]}}, "bader_charges": {"method": "Bader's partition of r²SCAN's density in our DFT code, on VASP's structures and spins, in units of e. They are usually much smaller than formal charges.", "by_the_cell's_charge": {"0": {"guest": -1.19, "atom_that_it_replaces": 0.34, "nearest_neighbours": [{"element": "Ge", "count": 4, "mean_charge": 0.16, "in_the_perfect_crystal": -0.34}]}}}, "second_code": {"method": "Our DFT code repeated the stable states in r²SCAN as single points on VASP's structures and spins, with its own PAW files and its own energies of the elements. It then searched each for a lower electronic state, with the spin free and the atoms held. The structures, the band edges, any change in a larger supercell and any hydrogen-like estimate are taken from the first calculation, so those aren't checked.", "formation_energy_from_the_elements_in_mid_gap": {"VASP_eV": 2.34, "dft_eV": 2.4, "difference_as_percent": 2.6}, "search_by_charge": {"0": "It found no state more than 0.05 eV lower."}}}, "HSE06": {"method": {"name": "HSE06 supercell at one k-point, with the atoms relaxed from where r²SCAN left them after a search in PBEsol, and corrected for its size, with r²SCAN's changes of energy in a larger supercell of 128 atoms at four k-points", "program": "Our DFT code, after the semilocal runs in VASP 6.6.1, with our own scripts for the search, the relaxations and the size correction", "known_error": "As it's run here, against 18 measured levels of s and p elements on a site (13 in Si or Ge), this method was 0.08 eV off on average, or 9% of the gap (36% at worst), and mostly too high, where guessing mid-gap is 32% off. That passed our mark. The tests of the method as it's run here weren't blind: the calculation, and our rules for which values count, were refined after results on those cases had been seen, though nothing was fitted to them."}, "values": {"host_band_gap_eV": 1.09, "stable_charges": [0], "transition_levels": []}}, "DD-RSH-CAM": {"method": {"name": "DD-RSH-CAM supercell at one k-point, with the atoms relaxed from where r²SCAN left them after a search in PBEsol, and corrected for its size, with r²SCAN's changes of energy in a larger supercell of 128 atoms at four k-points", "program": "Our DFT code, after the semilocal runs in VASP 6.6.1, with our own scripts for the search, the relaxations and the size correction", "known_error": "As it's run here, against 16 measured levels of s and p elements on a site (13 in Si or Ge), this method was 0.10 eV off on average, or 10% of the gap (42% at worst), and mostly too high, where guessing mid-gap is 31% off. That passed our mark. It gave no value for 2 more. The tests of the method as it's run here weren't blind: the calculation, and our rules for which values count, were refined after results on those cases had been seen, though nothing was fitted to them."}, "values": {"host_band_gap_eV": 1.01, "stable_charges": [0], "transition_levels": []}}}, "agreement": "The functionals r²SCAN, HSE06 and DD-RSH-CAM agree that this defect stays neutral, with no donor or acceptor level. These results aren't independent: the hybrids start from r²SCAN's structures and spins, or from each other's, and try no other charge, and r²SCAN takes HSE06's band edges.", "formation_energy_from_the_elements_in_mid_gap": {"about": "The guest comes from its element at 0 K, and any atom that it replaces returns to its own, so no compound limits their chemical potentials. The Fermi level is in the middle of HSE06's gap, and each method has its own lowest charge there. The elements have r²SCAN's structures and magnetic orders in each method, but for weak moments and moves worth under 0.05 eV, and any change that r²SCAN found in a larger supercell is added in each. Unless it's noted otherwise, the r²SCAN and rev-vdW-DF2 values are VASP's, shifted by our DFT code's difference from it on single points in r²SCAN. The HSE06 value comes from the same code and supercells as its levels, with no dispersion forces. The rev-vdW-DF2 value comes from single points in VASP on r²SCAN's structures and spins, at each charge within 0.5 eV of the lowest in r²SCAN. HSE06's and rev-vdW-DF2's formation energies haven't been checked against measurements.", "r²SCAN": {"program": "VASP, shifted towards our DFT code", "charge": 0, "energy_eV": 2.4}, "HSE06": {"program": "our DFT code", "charge": 0, "energy_eV": 2.45, "by_charge_with_fermi_level_at_valence_band_top_eV": {"0": 2.45}}, "rev-vdW-DF2": {"program": "VASP, shifted towards our DFT code", "charge": 0, "energy_eV": 1.98}, "agreement": {"on_the_sign": "they agree", "spread_eV": 0.47, "spread_as_percent_of_the_mean_size": 21}}, "explaining_quantities": {"about": "These are for the first supercell, and the charges that came out stable, except those whose energy is only an estimate. Each functional relaxes from the last one's structure, and stops once it's predicted to gain under 8 meV more (16 in r²SCAN, after its first step), so distances may be a few hundredths of an Å off its own minimum, or still the last one's. One k-point can split bonds that should be equal, by as much as 6% for a soft centre in a narrow gap, and so a splitting of that size doesn't show a real distortion. A guest's move off its site may be false too. Orbitals are Kohn–Sham ones at the supercell's one k-point, which misses the band edges, and count from that functional's own valence-band top with no correction for the cell's charge, so they aren't transition levels. The nearest atoms needn't all be bonded.", "host_band_edges_on_r²SCAN's_structure_with_the_mean_potentials_aligned": {"r²SCAN": {"valence_band_top_eV": 0.0, "conduction_band_bottom_eV": 0.78}, "HSE06": {"valence_band_top_eV": -0.21, "conduction_band_bottom_eV": 0.89}}, "host_static_permittivity_in_r²SCAN_principal_values": [13.0, 13.0, 13.0], "r²SCAN": {"moments_and_shares": "within VASP's atomic spheres", "nearest_atoms_of_the_replaced_atom_Å": {"Ge": [2.4, 2.4, 2.41, 2.4]}, "by_charge": {"0": {"no_atom_moved_in_this_functional": true, "nearest_atoms_Å": {"Ge": [2.12, 2.12, 2.13, 2.13]}, "guest_off_its_site_Å": 0.02, "largest_move_of_a_host_atom_Å": 0.29, "the_cell's_moment_μB": 0, "highest_filled_orbital": {"eV": -0.18, "percent_on_the_guest": 1}, "lowest_empty_orbital": {"eV": 0.94, "percent_on_the_guest": 19}}}}, "HSE06": {"moments_and_shares": "Hirshfeld's and Voronoi's, in our DFT code", "nearest_atoms_of_the_replaced_atom_Å": {"Ge": [2.4, 2.4, 2.41, 2.4]}, "by_charge": {"0": {"nearest_atoms_Å": {"Ge": [2.12, 2.12, 2.13, 2.13]}, "guest_off_its_site_Å": 0.01, "largest_move_of_a_host_atom_Å": 0.28, "the_cell's_moment_μB": 0, "highest_filled_orbital": {"eV": -0.27, "percent_on_the_guest": 2}, "lowest_empty_orbital": {"eV": 1.39, "percent_on_the_guest": 11}}}}, "DD-RSH-CAM": {"moments_and_shares": "Hirshfeld's and Voronoi's, in our DFT code", "nearest_atoms_of_the_replaced_atom_Å": {"Ge": [2.4, 2.4, 2.41, 2.4]}, "by_charge": {"0": {"no_atom_moved_in_this_functional": true, "nearest_atoms_Å": {"Ge": [2.12, 2.12, 2.13, 2.13]}, "guest_off_its_site_Å": 0.02, "largest_move_of_a_host_atom_Å": 0.29, "the_cell's_moment_μB": 0, "highest_filled_orbital": {"eV": -0.24, "percent_on_the_guest": 1}, "lowest_empty_orbital": {"eV": 1.27, "percent_on_the_guest": 10}}}}}, "structure": {"host": {"relaxed_in": "r²SCAN", "relaxed_by": "our DFT code", "cell": {"a": 5.547}, "sites": [["Ge", "4a", 0, 0, 0], ["Si", "4c", 0.25, 0.25, 0.25]], "starting_structure": "a calculated one from the Materials Project"}, "defect_in_r²SCAN": {"supercell_vectors_Å": [[-8.32, 0.0, 8.32], [0.0, 8.32, 8.32], [-8.32, 8.32, 0.0]], "the_16_nearest_atoms_from_the_guest_by_charge_Å": {"0": [["Ge", 1.24, 1.21, -1.22], ["Ge", -1.23, 1.2, 1.24], ["Ge", -1.22, -1.25, -1.21], ["Ge", 1.22, -1.24, 1.23], ["Si", 0.01, 2.72, -2.73], ["Si", -2.73, 2.71, 0.01], ["Si", -2.73, -0.02, -2.72], ["Si", 2.74, -0.03, -2.72], ["Si", 2.74, 2.72, 0.01], ["Si", 0.0, 2.72, 2.75], ["Si", 0.01, -2.75, -2.72], ["Si", 2.73, -2.74, 0.0], ["Si", -2.73, -0.03, 2.74], ["Si", 2.73, -0.02, 2.74], ["Si", -2.73, -2.75, 0.02], ["Si", -0.01, -2.75, 2.74]]}}}, "notes": {"on all the methods": ["Charges from +2 to −2 were calculated, in a supercell of 54 atoms whose images lie 11.8 Å apart. There, at one mean-value k-point, away from Γ, VASP relaxed 31 defect structures with PBEsol, and then, with r²SCAN, the best at each charge that the defect held. A relaxation stops, often at its first step in the second functional, once it is predicted to gain under 4 meV more in the first or 8 meV in the second (16 after its first step), and that gain is counted. One that runs out of steps may have up to 50 meV left. The size correction (after Kumagai and Oba) uses a static permittivity of 13.0. Of the structures in PBEsol, 16 began from random distortions, at charges of 0 and −1. Where PBEsol left other forms near the best there, the lowest few were relaxed in r²SCAN too. That stage found no clearly lower state that is counted.", "At a charge of 0, it has 4 Ge at 2.12 Å, where Si had 4 Ge at 2.40 Å.", "An electron that might trap itself beside it wasn't sought.", "Only the nearest neighbours are listed, so longer bonds may be left out.", "Every value leaves out spin–orbit coupling, which in r²SCAN narrows the host's gap by 0.06 eV (7%).", "The host was relaxed with its symmetry kept. On a coarser k-mesh that both codes took, VASP's gap with the supercell's PAW files differs from our DFT code's in HSE06 by +0.009 eV (+0.9%), and in DD-RSH-CAM by +0.058 eV (+5.8%). The conduction-band bottom is set by our DFT code's gap, so depths below it from VASP's cells would change by as much against VASP's own.", "DD-RSH-CAM's share of exact exchange comes from the electronic permittivity in r²SCAN, and wasn't made self-consistent. Fitted to the screening in the random-phase approximation on r²SCAN's bands, its inverse range is 1.22 Å⁻¹.", "The search can still miss a lower structure. In 91 settled defects of a random sample, twelve further random starting structures at each charge that they held lowered the least energy at some Fermi level by over 0.1 eV in 11, in r²SCAN's first supercell. The median of those falls was 0.4 eV (17% of the gap), and the largest 1.9 eV. Counting unstable charges too, 27 of 424 states fell by over 0.1 eV. This record's values include no such further random structures.", "To scale any error here, 0.1 eV is 9.1% of this crystal's gap in HSE06. The tests and other runs of ours that the methods' notes cite mostly used earlier builds of the programs."], "on r²SCAN": ["Aligned by the mean electrostatic potential, HSE06's valence-band top lies 0.21 eV below r²SCAN's, and its conduction-band bottom 0.11 eV above r²SCAN's, whose gap is 0.78 eV with the supercell's settings. Unless it is said below, a deep level stays put while those edges move, so its depth changes by that edge's shift.", "With r²SCAN, VASP also relaxed the states that are stable or nearly so in a larger supercell, of 128 atoms whose images lie 15.7 Å apart, and corrected them likewise. That changed their energies by −0.16 eV at 0 and −0.12 eV at −1. In that cell they and the perfect crystal were last relaxed with four k-points in place of one, which by itself changed their energies by up to 0.01 eV, except that a state with a trapped or a widely spread carrier kept one, and takes that change from a state without it. The results include those changes, while the structures are the first cell's. Any other charge takes the change of the nearest one that was repeated. Counting from the valence-band top, the first cell alone gave no level in the gap. A still larger cell might move the formation energy by up to as much again, either way.", "The defect is neutral at every Fermi level, with no level in the gap. No negative state was found to be stable in the gap (though the crossing (0/−1) lies only 0.28 eV inside the conduction band).", "These energies put the crystal 14 meV per atom above its competing phases of other formulas, which is within the functional's error, so it is taken as level with them, which narrows the chemical potentials' range or fixes them.", "At a charge of −1 and −2, where it isn't stable, the last carriers may be the band's own, which only so small a cell holds near the defect.", "The chemical potentials rest on energies at 0 K in r²SCAN, by our DFT code, of the elements, the host and any competing phases, each relaxed within its symmetry and searched for lower magnetic states in small cells. Those phases were picked from lists of known and predicted crystals by earlier calculations and learned potentials' estimates, so one may have been missed. Unmeasured cells that seem to be only the host with a little of the guest weren't counted."], "on HSE06": ["Our DFT code then relaxed the perfect cell and three of the defect's structures in HSE06, on the same lattice. The perfect cell's atoms hardly moved. The valence-band top is the perfect cell's highest level, moved by HSE06's step from its k-point to the true top, and the gap of 1.1 eV is HSE06's by our DFT code.", "At each structure's end our DFT code searched for a lower electronic state, with the net spin free. The atoms were held in that search, so it can miss a state that is lower only once they have moved. For the states that count it found none more than 0.03 eV lower.", "With r²SCAN, VASP also relaxed the states that are stable or nearly so in a larger supercell, of 128 atoms whose images lie 15.7 Å apart, and corrected them likewise. That changed their energies by −0.16 eV at 0 and −0.12 eV at −1. In that cell they and the perfect crystal were last relaxed with four k-points in place of one, which by itself changed their energies by up to 0.01 eV, except that a state with a trapped or a widely spread carrier kept one, and takes that change from a state without it. HSE06 wasn't run in that cell, and its energies at those charges are given the same changes. Any other charge takes the change of the nearest one that was repeated.", "The defect is neutral at every Fermi level, with no level found in the gap. No positive state was found to be stable in the gap. No negative state was found to be stable in the gap (though the crossing (0/−1) lies only 0.22 eV inside the conduction band).", "Counting from the valence-band top, the study from r²SCAN's energies, in the same gap, has no level in the gap.", "The defect's own relaxation in HSE06 gained 0.00 eV at 0, 0.00 eV at −1 and 0.00 eV at −2."], "on DD-RSH-CAM": ["Our DFT code then relaxed the perfect cell and three of the defect's structures in DD-RSH-CAM, on the same lattice. The perfect cell's atoms hardly moved. The valence-band top is the perfect cell's highest level, moved by DD-RSH-CAM's step from its k-point to the true top, and the gap of 1.0 eV is DD-RSH-CAM's by our DFT code. DD-RSH-CAM's share of exact exchange falls from 100% at short range to 8% at long range, which is the inverse of the crystal's electronic permittivity, and is half way between at 0.4 Å.", "At each structure's end our DFT code searched for a lower electronic state, with the net spin free. The atoms were held in that search, so it can miss a state that is lower only once they have moved. For the states that count it found none more than 0.03 eV lower.", "With r²SCAN, VASP also relaxed the states that are stable or nearly so in a larger supercell, of 128 atoms whose images lie 15.7 Å apart, and corrected them likewise. That changed their energies by −0.16 eV at 0 and −0.12 eV at −1. In that cell they and the perfect crystal were last relaxed with four k-points in place of one, which by itself changed their energies by up to 0.01 eV, except that a state with a trapped or a widely spread carrier kept one, and takes that change from a state without it. DD-RSH-CAM wasn't run in that cell, and its energies at those charges are given the same changes. Any other charge takes the change of the nearest one that was repeated.", "The defect is neutral at every Fermi level, with no level found in the gap. No positive state was found to be stable in the gap. No negative state was found to be stable in the gap (though the crossing (0/−1) lies only 0.20 eV inside the conduction band).", "Counting from the valence-band top, the study from r²SCAN's energies, in HSE06's gap of 1.1 eV, has no level in the gap.", "The defect's own relaxation in DD-RSH-CAM gained 0.00 eV at 0, 0.00 eV at −1 and 0.00 eV at −2."]}, "run_times": ["HSE06 single point, with a search for lower states, in our DFT code (54 atoms): 17 s on one H200.", "HSE06 relaxation, with a search for lower states, in our DFT code, 3 runs (54 atoms): 9 to 35 s each on one H200.", "HSE06 band edges of the host in our DFT code (2 atoms): 6 s on 16 vCPUs (AMD EPYC).", "HSE06 relaxation, with a search for lower states, in our DFT code (54 atoms): 15 s on one H100.", "DD-RSH-CAM single point, with a search for lower states, in our DFT code (54 atoms): 19 s on one H100.", "DD-RSH-CAM relaxation, with a search for lower states, in our DFT code, 3 runs (54 atoms): 12 to 37 s each on one H200.", "DD-RSH-CAM band edges of the host in our DFT code (2 atoms): 13 s on 16 vCPUs (AMD EPYC).", "DD-RSH-CAM relaxation, with a search for lower states, in our DFT code (54 atoms): 24 s on one H100.", "HSE06 single point of a reference in our DFT code, 2 runs (2 to 4 atoms): 7 to 16 s each on 8 vCPUs (AMD EPYC).", "r²SCAN single point, with a search for lower states, in our DFT code, 2 runs (54 atoms): 26 to 55 s each on 8 vCPUs (AMD EPYC).", "r²SCAN single point of a reference in our DFT code, 2 runs (2 to 4 atoms): 2 to 4 s each on 8 vCPUs (AMD EPYC)."]}